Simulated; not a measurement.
{"formula": "Ga2TeSe2", "space_group": "I4_1md", "property": "lattice thermal conductivity", "of": {"temperature_K": 600}, "method": {"name": "the phonons' Boltzmann equation with three-phonon, four-phonon and isotope scattering, and wave-like tunnelling between branches, on forces from r²SCAN+rVV10", "program": "The DFT code, phono3py 4.13 and FourPhonon 1.3, with our own scripts for the force constants", "known_error": "In our test of r²SCAN near 300 K on 44 crystals that are bonded in three dimensions, it lay typically 13% above single crystals' measured values and 50% above polycrystals', and one in ten was off by a factor of 2."}, "notes": ["The crystal is taken as perfectly ordered, and any mixing of its elements on one kind of site, as in a solid solution, would usually lower the conductivity, and greatly if their masses differ widely.", "The conductivity is a mean over directions, for the perfect lattice as it is at 0 K, whether or not that survives to this temperature.", "The force constants were fitted to the forces in 128 randomly displaced supercells, with Born charges found by perturbation theory with r²SCAN.", "The strongest bonds set the cubic forces' share, which says little of a loosely held atom.", "The carriers' medians are weighted by the heat that each mode carries, and that of the free path needn't be the product of the other two. These medians follow whichever modes still carry the heat, so more scattering can raise them.", "Branches are counted from the lowest at each wavevector.", "The phonons' mesh has 810 wavevectors, and a listed mode's share of the heat is that of all its equivalent wavevectors together. The modes nearest Γ also stand for the longer waves that the mesh misses, so their shares, and those of the lowest frequencies, depend on the mesh. The four-phonon rates are sampled at random, so the lifetime and share of a mode that is scattered mostly that way can be far off.", "Tunnelling between branches is in the conductivity, and is left out of the shares of the heat and of the medians.", "The grains' walls are taken to scatter every phonon. The values by axis within one grain have the bulk crystal's tunnelling.", "Wavevectors q are in the reciprocal axes of the conventional cell.", "The values leave out spin–orbit coupling.", "The remaining notes are on the crystal's structure and ground state.", "The gap in r²SCAN+rVV10 is typically 20 to 30% too narrow, by our tests.", "With spin–orbit coupling a gap in r²SCAN+rVV10 is usually too narrow, so it needn't be nearer the real one than the gap without."], "structure": {"cell": {"a": 7.279, "c": 10.672}, "sites": [["Ga", "8b", 0, 0.2252, 0], ["Te", "4a", 0, 0, 0.5994], ["Se", "8b", 0, 0.2497, 0.2256]], "relaxed_in": "r²SCAN+rVV10", "starting_structure": "a calculated one from the Materials Project"}, "values": {"conductivity_W_per_m_K": 1.5, "conductivity_by_axis_W_per_m_K": {"a": 1.5, "b": 1.5, "c": 1.4}, "isotopically_pure_conductivity_W_per_m_K": 1.5, "conductivity_in_100_nm_grains_W_per_m_K": 0.91, "conductivity_by_axis_within_one_100_nm_grain_W_per_m_K": {"a": 0.96, "b": 0.96, "c": 0.82}, "frequency_below_which_heat_is_carried_in_100_nm_grains_cm-1": {"50%": 32, "90%": 128}, "percent_of_heat_by_the_lowest_three_branches_in_100_nm_grains": 62, "lattice_thermal_diffusivity_mm2_per_s": 1.0, "isochoric_heat_capacity_MJ_per_m3_K": 1.44, "heat_carriers": {"median_free_path_nm": 60, "median_speed_km_per_s": 1.8, "median_lifetime_ps": 29, "percent_of_heat_capacity_that_carries_half_the_heat": 0.38}, "frequency_below_which_heat_is_carried_cm-1": {"50%": 23, "90%": 113}, "percent_of_heat_by_frequency_cm-1": {"0 to 20": 43, "20 to 40": 33, "40 to 60": 6, "60 to 80": 5, "80 to 100": 3, "100 to 120": 2, "120 to 140": 5, "over 140": 4}, "percent_of_heat_by_branch": {"1": 20, "2": 34, "3": 23, "4": 1, "5": 3, "6": 2, "7 to 30": 17}, "modes_that_carry_the_most_heat": [{"branch": 3, "at": "q = (1/9, 0, 0)", "equivalent_wavevectors": 4, "frequency_cm-1": 18, "speed_km_per_s": 3.3, "lifetime_ps": 73, "percent_of_heat": 7.0}, {"branch": 2, "at": "q = (1/9, 0, 1/5)", "equivalent_wavevectors": 8, "frequency_cm-1": 16, "speed_km_per_s": 2.0, "lifetime_ps": 95, "percent_of_heat": 6.6}, {"branch": 2, "at": "q = (1/9, 0, 0)", "equivalent_wavevectors": 4, "frequency_cm-1": 10, "speed_km_per_s": 2.0, "lifetime_ps": 140, "percent_of_heat": 5.0}, {"branch": 3, "at": "q = (0, 0, 1/5)", "equivalent_wavevectors": 2, "frequency_cm-1": 19, "speed_km_per_s": 3.0, "lifetime_ps": 88, "percent_of_heat": 4.4}, {"branch": 3, "at": "q = (1/9, 0, 1/5)", "equivalent_wavevectors": 8, "frequency_cm-1": 25, "speed_km_per_s": 2.6, "lifetime_ps": 29, "percent_of_heat": 3.6}, {"branch": 1, "at": "q = (1/9, 1/9, 1/5)", "equivalent_wavevectors": 8, "frequency_cm-1": 18, "speed_km_per_s": 1.8, "lifetime_ps": 64, "percent_of_heat": 3.3}, {"branch": 2, "at": "q = (1/9, 1/9, 0)", "equivalent_wavevectors": 4, "frequency_cm-1": 16, "speed_km_per_s": 2.0, "lifetime_ps": 98, "percent_of_heat": 3.2}, {"branch": 2, "at": "q = (1/9, 1/9, 1/5)", "equivalent_wavevectors": 8, "frequency_cm-1": 20, "speed_km_per_s": 1.9, "lifetime_ps": 50, "percent_of_heat": 2.7}], "heat_capacity_weighted_anharmonic_linewidth_percent_of_frequency": 2.8, "that_linewidth_without_four_phonon_scattering_percent": 1.7, "cubic_forces_at_classical_thermal_displacements_percent_of_harmonic": 26, "four_phonon_percent_of_heat_carrying_phonons_scattering": 20, "tunnelling_percent_of_conductivity": 7}, "ground_state": {"method": "r²SCAN+rVV10", "program": "dft", "energy_above_hull_meV_per_atom": 0, "magnetic_order": "none"}, "notes_on_the_results": {"notes": ["The conductivity would be 30% higher without four-phonon scattering, and unchanged in the relaxation-time approximation.", "Our own correction for the longest sound waves, which phono3py's mesh samples poorly, gives 16% of the conductivity.", "Tunnelling isn't calculated again for the mean values without four-phonon scattering, with one isotope of each element and in grains, but is held at 0.10 W/(m K).", "By the fitted force constants, the lowest optical mode at Γ is 47 cm⁻¹, moving the atoms mostly perpendicular to c, with 85% of its kinetic energy on Te; and the lowest mode of the waves that double the cell, at q = (1/2, 0, 1/2), is 29 cm⁻¹, moving the atoms mostly perpendicular to c, with 40% of its kinetic energy on Te, 32% on Se and 28% on Ga. Under 40 cm⁻¹ the fit can be off by tens of cm⁻¹, and can hide a weak instability.", "A separate calculation of its harmonic spectrum, by frozen waves, found no imaginary mode at its own wavevectors."]}, "run_times": {"this_property": ["Drawing of randomly displaced supercells: 1 s on 4 vCPUs (AMD EPYC).", "r²SCAN+rVV10 single point, 110 runs: from 20 s (30 atoms, 12 k-points) to 3.0 min (50 atoms, 12 k-points) on 4 vCPUs, summing to 93 min.", "r²SCAN+rVV10 single point, 20 runs: from 9 s (30 atoms, 12 k-points) to 36 s (50 atoms, 9 k-points) on 16 vCPUs, summing to 5.3 min.", "r²SCAN+rVV10 single point, 2 runs (50 atoms, 9 k-points): 3 s each on one H100 GPU.", "r²SCAN DFPT permittivity and Born charges with their ground state (10 atoms, 75 k-points, further k-points of its own for the field's response): 41 s on 4 vCPUs (AMD EPYC 9R45).", "phono3py and FourPhonon, phonon Boltzmann transport with three-phonon scattering and randomly sampled four-phonon processes, after a fit of force constants to given forces (10 atoms, 810 three-phonon q-points): 2.5 min on 16 vCPUs (AMD EPYC).", "Together these used 8.3 vCPU-hours and 7 s of an H100."]}}